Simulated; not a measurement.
{"formula": "Y6Rh2In", "space_group": "Immm", "property": "orbital make-up of the electronic states", "method": {"name": "r²SCAN, with Löwdin's projections of the states", "program": "our DFT code", "known_error": "In our tests on 61 crystals, our DFT code and VASP agreed within 0.05 eV on a centre and 1 point on a share nine times in ten, but another choice of orbitals often changes a share by 10 to 60% of itself, and typically moves a centre by 0.1 eV, or by 0.3 for an early metal's d and 0.7 for a metal's p."}, "notes": ["Our DFT code projects the states on free atoms' orbitals, made orthogonal by Löwdin's method, and our own script averages over energy, so counts and shares are approximate.", "A shell's centre is the mean energy of the middle 80% of its filled states, over all its element's atoms, and its marks are the means around their 10% and 90% points. Its count includes its share of the bonds, so a formally empty shell has one too.", "Energies are from the Fermi level, and states are counted down to −12 eV, or −17 for Y 4d, In 5s and In 5p. A shell may have gaps between its marks, so its centre is a mean and needn't be a level. Weight in a distant band can pull a mark far out, and the centre too.", "Densities of states are of both spins, and are converged to about 5%, except beside narrow peaks and in dips. Those at the Fermi level are averaged over about 0.1 eV, so beside a steep edge they take in its tail.", "The rest of the states lies in shells that aren't named, such as most elements' outer s, or in no orbital, as between the atoms. Most metals' empty p shells aren't projected on, so their neighbours' counts and shares take in part of that weight.", "The d shell of Y is wide enough to take in part of the neighbours' states, so its weight in the filled states and at the Fermi level can be too high.", "These states are calculated without spin–orbit coupling, which would split In 5p."], "structure": {"cell": {"a": 9.441, "b": 9.728, "c": 10.311}, "sites": [["Y", "8l", 0, 0.2983, 0.2368], ["Y", "8m", 0.1905, 0, 0.1719], ["Y", "8n", 0.2871, 0.3185, 0], ["Rh", "4g", 0, 0.1657, 0], ["Rh", "4i", 0, 0, 0.3709], ["In", "2b", 0, 0.5, 0.5], ["In", "2d", 0.5, 0, 0.5]], "relaxed_in": "r²SCAN", "starting_structure": "a calculated one from the Alexandria database"}, "values": {"filled_shells": {"Y 4d": {"electrons_per_atom": 2.0, "centre_eV": -1.63, "lower_mark_eV": -3.5, "upper_mark_eV": -0.2}, "Rh 4d": {"electrons_per_atom": 8.4, "centre_eV": -2.65, "lower_mark_eV": -3.4, "upper_mark_eV": -1.5}, "In 5s": {"electrons_per_atom": 1.2, "centre_eV": -5.74, "lower_mark_eV": -6.4, "upper_mark_eV": -3.1}, "In 5p": {"electrons_per_atom": 2.6, "centre_eV": -1.74, "lower_mark_eV": -3.5, "upper_mark_eV": -0.5}}, "states_at_the_fermi_level_per_eV_per_atom": 0.72, "mean_states_per_eV_per_atom_in_ranges_from_the_fermi_level": {"−1.5 to 0 eV": 0.75, "−0.3 to 0 eV": 0.8, "0 to 0.3 eV": 0.76, "0 to 1.5 eV": 1.1}, "shares_at_the_fermi_level_percent": {"Y 4d": 73, "Rh 4d": 5, "In 5p": 5, "the rest": 16}, "states_at_the_fermi_level_per_eV_per_atom_of_its_element": {"Y 4d": 0.8, "Rh 4d": 0.16, "In 5s": 0.027, "In 5p": 0.31}}, "ground_state": {"method": "r²SCAN", "program": "our DFT code", "energy_above_hull_meV_per_atom": 6, "magnetic_order": "none"}, "notes_on_the_results": {"notes": ["Within 1.5 eV of the Fermi level the density of states, per eV and atom and averaged over about 0.1 eV, is highest (1.94) at +1.25 eV. Within 1.5 eV of the Fermi level it is lowest (0.55) at −1.30 eV."]}, "run_times": {"this_property": ["Our DFT code, r²SCAN single point with density of states (18 atoms, 6×6×6 k-mesh, 10×10×10 k-mesh for the density of states): 96 s on 16 vCPUs (AMD EPYC)."]}}